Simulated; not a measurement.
{"formula": "K4Y3US8", "space_group": "R-3m", "property": "altermagnetism and spin splitting", "method": {"name": "r²SCAN+rVV10", "program": "dft", "known_error": "Its classing of a given order agreed with a second analysis for all 137 antiferromagnets in our tests, so it is as sure as the calculated order and structure."}, "notes": ["These values belong to the calculated collinear order, which may well not be the real one, and another order would have others.", "The values leave out spin–orbit coupling.", "The remaining notes are on the crystal's structure and ground state.", "A partly filled 5f shell has several states in r²SCAN, and a calculation can end in one that is up to 0.1 eV per atom above the lowest, with another gap and another ranking of the magnetic orders.", "The moments on uranium are the spins alone, without the orbital moment, which opposes the spin and is usually as large or larger. The real moments on uranium, and their order, may be quite different, or they may vanish.", "r²SCAN puts the filled 5f levels of uranium too high and the empty ones too low, so the real gap may be much wider than r²SCAN's.", "r²SCAN+rVV10 can choose the wrong magnetic order, or give one to a crystal that really has none."], "caution": "The crystal's structure or ground state is in some doubt; see the notes after the results.", "values": {"is_altermagnet": false, "largest_spin_moment_within_a_sphere_μB": 2.58}, "structure": {"cell": {"a": 8.119, "c": 21.81}, "sites": [["K", "3a", 0, 0, 0], ["K", "9e", 0.5, 0, 0], ["Y", "9d", 0.5, 0, 0.5], ["U", "3b", 0, 0, 0.5], ["S", "6c", 0, 0, 0.2347], ["S", "18h", 0.1637, 0.8363, 0.0979]], "relaxed_in": "r²SCAN+rVV10", "starting_structure": "a calculated one from the Alexandria database"}, "ground_state": {"method": "r²SCAN+rVV10", "program": "dft", "energy_above_hull_meV_per_atom": 6, "magnetic_order": "antiferromagnetic"}, "notes_on_the_results": {"notes": ["In the calculated order, spins are opposed in 2/3 of the U–U pairs at 8.12 Å and in 1/3 at 8.65 Å. The real crystal's pattern can be another.", "It isn't an altermagnet, since a translation takes one spin's atoms to the other's, which makes the two spins' bands the same at every k-point. None of the orders that were searched is one.", "The remaining notes are on the crystal's structure and ground state.", "The ground state's band edges weren't searched for again with spin–orbit coupling, so its gap with that may be too wide."]}}